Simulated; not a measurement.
{"formula": "TaMo5", "space_group": "P4/mmm", "property": "Bader charges", "method": {"name": "r²SCAN, with Bader's analysis of the density", "program": "our DFT code", "known_error": "In our tests on over 100 crystals, our DFT code's and VASP's mean charges of an element differed by 0.01 e in the median, and by about 0.3 e at most, in perchlorates, where our DFT code's match a calculation with all the electrons."}, "notes": ["Sites are numbered by element in the order of the structure's list, and are given only where an element's atoms differ by 0.05 e or more.", "A Bader charge is not an oxidation state: in a salt it's usually smaller, and in an alloy it also counts how the atoms share the space.", "Our own script averages the atoms' charges, and gives any maximum of the density on a bond between two like atoms of a non-metal or metalloid to those atoms.", "Electrons between the atoms, as in an electride, count as an atom's unless the density has a maximum there.", "The values leave out spin–orbit coupling."], "structure": {"cell": {"a": 3.171, "c": 9.537}, "sites": [["Ta", "1a", 0, 0, 0], ["Mo", "1d", 0.5, 0.5, 0.5], ["Mo", "2g", 0, 0, 0.3348], ["Mo", "2h", 0.5, 0.5, 0.1722]], "relaxed_in": "r²SCAN", "starting_structure": "a calculated one from the Alexandria database"}, "values": {"mean_charges_e": {"Ta": 0.6, "Mo": -0.12}, "charges_of_unlike_sites_e": {"Mo1": -0.02, "Mo2": 0.0, "Mo3": -0.29}, "mean_basin_volumes_Å3": {"Ta": 15.2, "Mo": 16.1}}, "ground_state": {"method": "r²SCAN", "program": "our DFT code", "energy_above_hull_meV_per_atom": 4, "magnetic_order": "none"}, "run_times": {"this_property": ["Our DFT code, r²SCAN single point with Bader charges (6 atoms, 968 k-points): 18 s on 4 vCPUs (Intel Xeon)."]}}